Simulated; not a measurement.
{"formula": "Sr2Cu2TeO6Br2", "space_group": "P2_1/c", "property": "refractive index and optical absorption", "method": {"name": "r²SCAN by independent particles, moved to HSE06's gap, without excitons, local fields, phonons or spin–orbit coupling", "program": "dft", "known_error": "We have no test on magnets, and in our tests on 54 other crystals with direct gaps over 1.2 eV, it missed the refractive index measured below the gap by 3% on average."}, "notes": ["The onsets share the error of HSE06's gap. In our tests on nine magnetic oxides of copper, HSE06's gap was always wider than the measured one, by 1.4 eV on average.", "Coordinates of k are in the reciprocal axes of the conventional cell.", "The remaining notes are on the crystal's structure and ground state.", "r²SCAN can choose the wrong magnetic order, or give one to a crystal that really has none."], "caution": "Some of these results are doubtful; see the notes after them.", "values": {"refractive_index_at_long_wavelengths": 1.83, "electronic_permittivity": 3.36, "refractive_index_at_589_nm": 1.87, "refractive_index_at_589_nm_by_polarisation": {"at 21° from a": 1.8, "at 26° from c": 1.86, "along b": 1.96}, "birefringence_at_long_wavelengths": 0.127, "birefringence_at_589_nm": 0.157, "abbe_number": 26, "onset_of_direct_absorption_at_1_per_μm_eV": 3.91, "onset_above_band_gap_eV": 0.08, "onset_of_direct_absorption_at_10_per_μm_eV": 3.95, "direct_absorption_at_589_nm_per_μm": 0, "efficiency_of_an_ideal_solar_cell_0.5_μm_thick_by_direct_absorption_percent": 0.1}, "structure": {"cell": {"a": 9.493, "b": 5.204, "c": 9.384, "beta": 95.14}, "sites": [["Sr", "4e", 0.2758, 0.1025, 0.6829], ["Cu", "4e", 0.0801, 0.5174, 0.8648], ["Te", "2a", 0, 0, 0], ["Br", "4e", 0.3885, 0.6122, 0.8367], ["O", "4e", 0.033, 0.164, 0.187], ["O", "4e", 0.1169, 0.7045, 0.0452], ["O", "4e", 0.1614, 0.1903, 0.9422]], "relaxed_in": "r²SCAN", "starting_structure": "a measured one from the Crystallography Open Database"}, "ground_state": {"method": "r²SCAN", "program": "dft", "energy_above_hull_meV_per_atom": 0, "magnetic_order": "antiferromagnetic"}, "notes_on_the_results": {"notes": ["Every transition is moved up by 2.37 eV, which makes the least direct gap 3.91 eV, as in HSE06. The band gap in HSE06 is 3.82 eV, and without phonons nothing is absorbed between the two.", "The transition across r²SCAN's least direct gap, at a point near k = (0, 0.4, 0), is weak: its Kane energy 2|p|²/m is 0.08 eV, as a mean over polarisations. No transition at that point up to 3.0 eV higher has a mean Kane energy of 1 eV. But absorption is strong just above that gap, so the transition across the least direct gap doesn't describe the edge.", "The polarisations' onsets lie close together: their spread, from where one reaches 1 per μm to where all do, is 0.07 eV.", "Up to 11 eV, the mean ε₂, smoothed, has peaks of 2.4 at 4.3 eV, 0.73 at 5.5 eV, 1.7 at 7.1 eV and 4.8 at 10.0 eV.", "The shift exceeds the gap that it corrects, so the strength of the absorption near the edge is uncertain. Where that absorption is strong, the index is uncertain too, even at long wavelengths. In a magnet one shift for all transitions is crude, and those within an ion's own shell, which colour many such crystals, are missing. If p, d or f levels of Te form a band edge, spin–orbit coupling mixes them, which can brighten a weak or forbidden transition, though not one that parity forbids.", "The remaining notes are on the crystal's structure and ground state.", "Without a U, the gap in r²SCAN of a compound with moments on an open d shell can be several times too narrow."]}, "run_times": {"this_property": ["HSE06 single point with band energies (26 atoms, 18 k-points, bands at 9 k-points, spin-polarised): 4.1 min on 16 vCPUs (AMD EPYC).", "r²SCAN single point with independent-particle optics, 2 runs (26 atoms, 80 k-points, spin-polarised): 2.6 min (1 k-point for the optics, 60 empty bands) and 24 min (112 empty bands) on 16 vCPUs (AMD EPYC).", "Together these used 8.2 vCPU-hours."]}}